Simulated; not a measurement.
{"formula": "K6Ge2O7", "space_group": "P2_1/c", "property": "relaxed structure and formation energy", "method": {"name": "r²SCAN", "program": "dft", "known_error": "On oxides and halides in our tests, it missed measured formation enthalpies by 0.07 eV per atom and volumes by 1% on average. Its competing phases and elements may have used any of our builds. Put on one zero, their energies agreed within 0.13 meV per atom in nine of ten, but about one magnetic run in fifty ended in another state."}, "notes": ["The hull is built from a list of measured and predicted phases of these elements, in the same method. Most of those were relaxed by a learned potential and then loosely by DFT, which in a few left the potential's cell as it was.", "A label such as K1 counts that element's sites, in the structure's order.", "The formation energy is relative to bcc K, diamond Ge and O₂ molecules.", "Our list of phases has no other structure of this formula, so none was compared.", "The gap in r²SCAN is typically 20 to 30% too narrow, by our tests."], "structure": {"cell": {"a": 6.528, "b": 9.082, "c": 11.119, "beta": 124.14}, "sites": [["K", "4e", 0.0964, 0.2107, 0.2201], ["K", "4e", 0.2932, 0.5266, 0.0442], ["K", "4e", 0.4539, 0.1494, 0.0761], ["Ge", "4e", 0.1852, 0.6426, 0.6315], ["O", "2a", 0, 0, 0], ["O", "4e", 0.0098, 0.2037, 0.4353], ["O", "4e", 0.2511, 0.5872, 0.8], ["O", "4e", 0.4508, 0.6632, 0.6301]], "relaxed_in": "r²SCAN", "before_relaxation": {"source": "a calculated one from the Materials Project", "space_group": "Pc", "cell": {"a": 6.628, "b": 9.209, "c": 11.345, "beta": 124.05}, "sites": [["K", "2a", 0, 0.0396, 0], ["K", "2a", 0.192, 0.2776, 0.3184], ["K", "2a", 0.354, 0.1021, 0.8536], ["K", "2a", 0.4516, 0.4001, 0.7035], ["K", "2a", 0.611, 0.2216, 0.2375], ["K", "2a", 0.8045, 0.4592, 0.5558], ["Ge", "2a", 0.0894, 0.394, 0.9083], ["Ge", "2a", 0.7166, 0.1075, 0.6479], ["O", "2a", 0.1552, 0.335, 0.0747], ["O", "2a", 0.3536, 0.4181, 0.9071], ["O", "2a", 0.4579, 0.0902, 0.6558], ["O", "2a", 0.6429, 0.1592, 0.4781], ["O", "2a", 0.8928, 0.4534, 0.3437], ["O", "2a", 0.9096, 0.2524, 0.7739], ["O", "2a", 0.9108, 0.0462, 0.2143]]}}, "values": {"formation_energy_eV_per_atom": -1.876, "energy_above_hull_meV_per_atom": 0, "cohesive_energy_eV_per_atom": 4.06, "band_gap_eV": 3.86, "gap_is_direct": true, "least_direct_gap_eV": 3.86, "density_g_per_cm3": 2.99, "volume_Å3_per_atom": 18.19, "magnetic_order": "none", "dimensions_of_bonding": 3, "is_polar": false, "nearest_neighbours_Å": {"Ge–O": 1.74, "K–O": 2.6}, "neighbours": {"K1": "6 O at 2.70 to 2.99 Å [1 more O at 3.54 Å]", "K2": "6 O (5 at 2.60 to 2.97 and 1 at 3.48 Å), 1 Ge at 3.35 Å and 2 K at 3.39 and 3.41 Å", "K3": "6 O (5 at 2.69 to 2.92 and 1 at 3.42 Å), 3 Ge (1 at 3.33, 1 at 3.42 and 1 at 3.45 Å) and 5 K at 3.43 to 3.60 Å [1 more O at 3.62 Å]", "Ge": "4 O (1 at 1.74, 2 at 1.75 and 1 at 1.82 Å) [GeO₄ tetrahedron, angles 103 to 114°]", "O1": "2 Ge at 1.82 Å (180° apart) and 4 K (2 at 2.88 and 2 at 2.92 Å)", "O2 and O3": "1 Ge at 1.74 to 1.75 Å and 5 K at 2.60 to 2.99 Å", "O4": "1 Ge at 1.75 Å and 7 K (4 at 2.69 to 2.97 and 3 at 3.42 to 3.54 Å)"}, "shortest_distances_of_other_pairs_Å": {"K–Ge": 3.31, "Ge–Ge": 3.63}, "lowest_mixture_of_other_formulas": [{"formula": "K4GeO4", "space_group": "P-1", "share_of_atoms": 0.6, "formation_energy_eV_per_atom": -1.819, "structure_is_from": "the Materials Project"}, {"formula": "K2GeO3", "space_group": "Cmce", "share_of_atoms": 0.4, "formation_energy_eV_per_atom": -1.932, "structure_is_by_analogy": true}], "energy_above_that_mixture_meV_per_atom": -11}, "notes_on_the_results": {"notes": ["DFT reaches this structure both by itself and after a learned potential has taken the relaxation's first steps. No distortion of lower symmetry was looked for, except any that an order of spins or orbitals brings, so the crystal may be unstable against one.", "The crystal's relaxation began in space group Pc with 30 atoms in the primitive cell, and ended within 0.03 Å of the higher symmetry of space group P2_1/c.", "Through its 4 O, Ge shares a corner with 1 Ge (Ge–O–Ge 180°). That count leaves out K.", "The relaxed crystal is itself among the listed phases, one from the Materials Project, and the Materials Project or the COD lists a sample in that entry's space group, which needn't be the relaxed crystal's.", "No moments survive from a start with parallel spins.", "The band gap is direct, at Γ."]}, "run_times": {"relaxation_and_ground_state": ["The learned potential PET-MAD, first guess at the structure, which DFT may not use (30 atoms): 24 s on 4 vCPUs (AMD EPYC).", "r²SCAN single point, 2 runs (30 atoms, 16 k-points, spin-polarised): 15 to 16 s each on 16 vCPUs (AMD EPYC).", "r²SCAN relaxation, 3 runs (30 atoms): from 12 s (12 k-points, 5 steps) to 33 s (72 k-points, 2 steps) on 16 vCPUs (AMD EPYC), summing to 77 s.", "r²SCAN single point with band energies, 2 runs (30 atoms, 16 k-points): 17 s (bands at 15 k-points) and 35 s (bands at 57 k-points) on 16 vCPUs (AMD EPYC).", "Together these used 44 vCPU-minutes."]}}